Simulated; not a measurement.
{"formula": "Sc2Ir3Si4", "space_group": "Cmce", "property": "Bader charges", "method": {"name": "r²SCAN, with Bader's analysis of the density", "program": "our DFT code", "known_error": "In our tests on over 100 crystals, our DFT code's and VASP's mean charges of an element differed by 0.01 e in the median, and by about 0.3 e at most, in perchlorates, where our DFT code's match a calculation with all the electrons."}, "notes": ["Sites are numbered by element in the order of the structure's list, and are given only where an element's atoms differ by 0.05 e or more.", "A Bader charge is not an oxidation state: in a salt it's usually smaller, and in an alloy it also counts how the atoms share the space.", "Our own script averages the atoms' charges, and gives any maximum of the density on a bond between two like atoms of a non-metal or metalloid to those atoms.", "Electrons between the atoms, as in an electride, count as an atom's unless the density has a maximum there.", "The values leave out spin–orbit coupling."], "structure": {"cell": {"a": 5.482, "b": 14.289, "c": 6.969}, "sites": [["Sc", "8f", 0, 0.1039, 0.4028], ["Ir", "4a", 0, 0, 0], ["Ir", "8e", 0.25, 0.2669, 0.25], ["Si", "8e", 0.25, 0.4356, 0.25], ["Si", "8f", 0, 0.1776, 0.0257]], "relaxed_in": "r²SCAN", "starting_structure": "a calculated one from the Alexandria database"}, "values": {"mean_charges_e": {"Sc": 1.6, "Ir": -1.85, "Si": 0.58}, "charges_of_unlike_sites_e": {"Ir1": -2.18, "Ir2": -1.68, "Si1": 0.34, "Si2": 0.83}, "mean_basin_volumes_Å3": {"Sc": 10.6, "Ir": 21.9, "Si": 12.4}}, "ground_state": {"method": "r²SCAN", "program": "our DFT code", "energy_above_hull_meV_per_atom": 45, "magnetic_order": "none"}, "run_times": {"this_property": ["Our DFT code, r²SCAN single point with Bader charges (18 atoms, 320 k-points): 25 s on 16 vCPUs (AMD EPYC)."]}}